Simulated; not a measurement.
{"formula": "Sc2TiCo3", "space_group": "Cmmm", "property": "relaxed structure and formation energy", "method": {"name": "r²SCAN", "program": "dft", "known_error": "On magnetic metals in our tests, it missed measured formation enthalpies by 0.08 eV per atom and volumes by 2% on average. Its competing phases and elements may have used any of our builds. Put on one zero, their energies agreed within 0.13 meV per atom in nine of ten, but about one magnetic run in fifty ended in another state."}, "notes": ["A learned potential took the relaxation's first steps, and DFT finished it. No distortion of lower symmetry was looked for, except any that an order of spins or orbitals brings, so the crystal may be unstable against one.", "The hull is built from a list of measured and predicted phases of these elements, in the same method. Most of those were relaxed by a learned potential and then loosely by DFT, which in a few left the potential's cell as it was.", "In our tests the cohesive energies of 22 transition metals missed by 0.4 eV per atom on average, and a compound carries its elements' errors in proportion.", "The states at the Fermi level are averaged over about 0.1 eV.", "A label such as Co1 counts that element's sites, in the structure's order.", "The formation energy is relative to hcp Sc (ferromagnetic in r²SCAN, unlike the real metal; the moments lower that metal by about 40 meV per Sc atom), ω-Ti (lower in r²SCAN than its usual form) and ferromagnetic fcc Co (lower in r²SCAN than its usual form).", "Our list of phases has no other structure of this formula, so none was compared.", "r²SCAN puts the magnetic metals Cr, Fe and Co too low in energy beside many of their compounds, so one that has been made can seem unstable, most of all where that element is among its competing phases. In our tests, the formation energies of CoSb, Co₂P, Zr₂Co, HfCo₂, FeGe, FeSi and Cr₃Si lay about 0.1 to 0.2 eV per atom above measured ones, but those of Pt's alloys with Cr or Fe (CrPt₃, FePt, FePt₃ and Fe₃Pt) lay about as far below.", "r²SCAN can give a metal moments that are too large, or that the real one lacks, and can choose the wrong order."], "values": {"formation_energy_eV_per_atom": -0.342, "energy_above_hull_meV_per_atom": 7, "cohesive_energy_eV_per_atom": 4.83, "band_gap_eV": 0.0, "states_at_fermi_level_per_eV_per_atom": 0.34, "unenhanced_sommerfeld_coefficient_mJ_per_K2_per_mol_of_atoms": 0.81, "density_g_per_cm3": 5.92, "volume_Å3_per_atom": 14.72, "magnetic_order": "ferrimagnetic", "kind_of_order_is_decided_in_this_method": true, "net_moment_μB_per_formula_unit": 1.26, "dimensions_of_bonding": 3, "is_polar": false, "nearest_neighbours_Å": {"Ti–Co": 2.56, "Sc–Co": 2.67}, "neighbours": {"Sc": "8 Co (2 at 2.67, 4 at 2.68 and 2 at 2.79 Å), 4 Sc (2 at 3.07 and 2 at 3.10 Å) and 2 Ti at 3.09 Å", "Ti": "8 Co (4 at 2.56 and 4 at 2.68 Å), 2 Ti at 3.07 Å and 4 Sc at 3.09 Å", "Co1": "4 Sc at 2.67 Å, 4 Ti at 2.68 Å and 6 Co (4 at 3.00 and 2 at 3.07 Å)", "Co2": "2 Ti at 2.56 Å, 6 Sc (4 at 2.68 and 2 at 2.79 Å) and 4 Co (2 at 3.00 and 2 at 3.07 Å)"}, "lowest_mixture_of_other_formulas": [{"formula": "ScTiCo2", "space_group": "P4/mmm", "share_of_atoms": 0.667, "formation_energy_eV_per_atom": -0.377, "structure_is_from": "OQMD"}, {"formula": "ScCo", "space_group": "Pm-3m", "share_of_atoms": 0.333, "formation_energy_eV_per_atom": -0.295, "structure_is_from": "the Materials Project"}], "energy_above_that_mixture_meV_per_atom": 7}, "structure": {"cell": {"a": 4.379, "b": 13.116, "c": 3.075}, "sites": [["Sc", "4i", 0, 0.3335, 0], ["Ti", "2a", 0, 0, 0], ["Co", "2c", 0.5, 0, 0.5], ["Co", "4j", 0, 0.1561, 0.5]], "relaxed_in": "r²SCAN", "before_relaxation": {"source": "a calculated one from the Alexandria database", "space_group": "Cmmm", "cell": {"a": 4.368, "b": 13.084, "c": 3.058}, "sites": [["Sc", "4i", 0, 0.3336, 0], ["Ti", "2a", 0, 0, 0], ["Co", "2c", 0.5, 0, 0.5], ["Co", "4j", 0, 0.1542, 0.5]]}}, "notes_on_the_results": {"notes": ["The relaxed crystal is itself among the listed phases, one from Alexandria."]}, "run_times": {"relaxation_and_ground_state": ["The learned potential PET-OMat, first guess at the structure, which DFT may not use (6 atoms): 9 s on 4 vCPUs (AMD EPYC).", "r²SCAN single point (6 atoms, 96 k-points, spin-polarised): 17 s on 4 vCPUs (AMD EPYC).", "r²SCAN relaxation, 2 runs (spin-polarised, 6 steps): 16 s (6 atoms, 432 k-points) and 20 s (12 atoms, 216 k-points) on 16 vCPUs (AMD EPYC).", "r²SCAN single point, 12 runs (6 atoms): from 11 s to 22 s (both of those: 486 k-points, spin-polarised, light settings) on 4 vCPUs (AMD EPYC), summing to 3.2 min.", "r²SCAN single point, 9 runs (12 atoms, spin-polarised): from 8 s (288 k-points, light settings) to 51 s (378 k-points, light settings) on 16 vCPUs, summing to 3.2 min.", "r²SCAN single point with band energies (6 atoms, 972 k-points, bands at 375 k-points, spin-polarised): 15 s on 16 vCPUs (AMD EPYC).", "Together these used 79 vCPU-minutes."]}}